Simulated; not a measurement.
{"formula": "MgB12C2", "space_group": "Imma", "property": "point defect", "of": {"defect": "N on C's site"}, "method": {"name": "r²SCAN supercell at one k-point, searched from several starting structures in PBEsol, corrected for its size, and set against HSE06's band edges", "program": "VASP 6.6.1, with our DFT code for the band edges and the permittivity, and pydefect 0.10.1 for the correction"}, "notes": ["Charges from +1 to −1 were calculated, in a supercell of 120 atoms whose images lie 9.7 Å apart. There, at one mean-value k-point, away from Γ, VASP relaxed eleven defect structures with PBEsol, and then, with r²SCAN, the best at each charge that the defect held. A relaxation stops, often at its first step in the second functional, once it is predicted to gain under 4 meV more in the first or 8 meV in the second, and that gain is counted. One that runs out of steps may have up to 50 meV left. The size correction (after Kumagai and Oba) uses a static permittivity of 10.1 to 14.4 by axis.", "N₂ is taken as no richer than at 1000 K and 1 bar, and all else is at 0 K.", "The remaining notes are on the crystal's structure and ground state.", "The gap in r²SCAN is typically 20 to 30% too narrow, by our tests."], "caution": "Some of these results are doubtful; see the notes after them.", "structure": {"cell": {"a": 5.603, "b": 9.802, "c": 7.916}, "sites": [["Mg", "4e", 0, 0.25, 0.1379], ["B", "8h", 0, 0.0936, 0.6814], ["B", "8h", 0, 0.1671, 0.4794], ["B", "16j", 0.1615, 0.0641, 0.3396], ["B", "16j", 0.2396, 0.085, 0.948], ["C", "8h", 0, 0.1619, 0.871]], "relaxed_in": "r²SCAN", "starting_structure": "a calculated one from the Materials Project"}, "values": {"host_band_gap_eV": 2.94, "stable_charges": [1, 0, -1], "transition_levels": [{"charges": "+1/0", "above_valence_band_eV": 1.66, "below_conduction_band_eV": 1.28}, {"charges": "0/-1", "above_valence_band_eV": 2.63, "below_conduction_band_eV": 0.31}], "formation_energy_with_fermi_level_at_valence_band_top_eV": {"+1": 0.53, "0": 2.2, "-1": 4.83}, "formation_energy_with_fermi_level_in_mid_gap_eV": 2.0, "growth_for_these_energies": {"favours_the_defect": "most", "chemical_potentials_from_elements_at_0_K_eV": {"N": -2.66, "C": -0.24}, "in_equilibrium_with": ["solid B₄C from the Materials Project", "solid BN from the Materials Project", "solid MgB₉N from the Materials Project"]}, "unpaired_electrons": {"+1": 0, "0": 1, "-1": 0}, "capture_of_a_carrier": {"charge_before": 0, "captures": "hole", "zero_phonon_line_eV": 1.66, "relaxation_energy_eV": 0.5, "mean_phonon_energy_meV": 50, "huang_rhys_factor": 9.9, "classical_barrier_to_nonradiative_capture_eV": 0.68, "emission_peak_if_radiative_eV": 1.17, "emission_width_at_300_K_eV": 0.43}}, "ground_state": {"method": "r²SCAN", "program": "our DFT code", "energy_above_hull_meV_per_atom": 0, "magnetic_order": "none"}, "notes_on_the_results": {"notes": ["Aligned by the mean electrostatic potential, HSE06's valence-band top lies 0.50 eV below r²SCAN's, and its conduction-band bottom 0.03 eV above r²SCAN's, whose gap is 2.40 eV with the supercell's settings. Unless it is said below, a deep level stays put while those edges move, so its depth changes by that edge's shift.", "At a charge of +1, it has 3 B at 1.62 Å and 1 C at 1.82 Å, where C had 3 B at 1.65 Å and 1 C at 1.73 Å. At a charge of 0, with one unpaired electron and 49% of the atoms' spin on one C, it has 3 B at 1.53 Å, where C had 3 B at 1.65 Å and 1 C at 1.73 Å (of which 1 C is now 2.47 Å away), and lies 0.4 Å off the site. At a charge of −1, it has 3 B at 1.49 to 1.52 Å, where C had 3 B at 1.65 Å and 1 C at 1.73 Å (of which 1 C is now 2.58 Å away), and lies 0.5 Å off the site.", "At a charge of 0 the defect can capture a hole from the valence-band top, which frees 1.66 eV. The atoms then move, by 2.6 amu^½ Å in mass-weighted distance, and give 0.50 eV to phonons, so the emission peaks at 1.17 eV. Of that relaxation, 0.05 eV is the correction for the cell's size, mostly for the ions' polarisation beyond it. The motion and its forces are only those within the cell. By the forces that set off that motion, the phonons' mean energy is 50 meV, and so the Huang–Rhys factor is 9.9. That makes the band 0.37 eV wide at half its height in the cold, and 0.43 eV at 300 K. The two states' parabolas cross 0.68 eV up, which is the classical barrier to capture without light. Any error in HSE06's gap passes into these energies. Stiff modes rule the phonons' mean energy, so the Huang–Rhys factor is a lower bound. In our tests in GaN, this method's emission peaks were 0.15 to 0.9 eV too low.", "Only the nearest neighbours are listed, so longer bonds may be left out. HSE06 often makes so wide a gap too narrow, by a few tenths of an eV or, in the widest, by over 2 eV, so levels may lie further from one edge or both than is given, and one just inside the true gap may be missed. The edges' error also passes into the formation energies of charged states, and of those with a shallow or localised carrier."], "on_the_method": {"known_error": "Twenty donors' levels were 0.15 eV from measured ones on average, but the seven deeper than 0.1 eV were 0.4 off and the worst 1.4; formation energies were 0.5 eV off for Schottky and Frenkel pairs, nearly all in halides, and a like calculation of neutral oxygen vacancies was 0.8 eV off."}}, "run_times": {"this_property": ["Our DFT code, r²SCAN single point (30 atoms, 45 k-points): 6 s on 4 vCPUs (AMD EPYC).", "Our DFT code, HSE06 single point with band energies (30 atoms, 45 k-points, bands at 8 k-points): 70 s on 16 vCPUs (AMD EPYC).", "Our DFT code, r²SCAN single point with band energies (30 atoms, 75 k-points, bands at 4 k-points): 7 s on 4 vCPUs (AMD EPYC).", "Our DFT code, r²SCAN DFPT Γ-point phonons, permittivity and Born charges with their ground state (30 atoms, 75 k-points, further k-points of its own for the field's response): 52 s on 16 vCPUs (AMD EPYC).", "pydefect, finite-size charge corrections, 12 runs: 2 to 4 s each on 4 vCPUs (AMD EPYC), summing to 35 s.", "Its runs, timed or not, include those on the perfect crystal, and any on an element, but not those behind its hull of competing phases."]}}